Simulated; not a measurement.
{"material": "amorphous Zn₀.₇Zr₀.₃O₁.₃ on GaN", "family": "amorphous insulators on GaN and silicon carbide", "design": {"channel": "GaN", "host": "Zn", "guest": "Zr", "share": 0.3, "nitrogen": 0}, "what": "one periodic stack of amorphous Zn₀.₇Zr₀.₃O₁.₃ and GaN(0001), with two interfaces", "formula": "Ga120Zn39Zr17H18N120O82", "method": "Quenched from the melt with the learned potential PET-MAD, and partly relaxed in r²SCAN with the channel's inner planes held. The barriers use this stack's line-up, HSE06 edges for the channel, and dielectric-dependent PBE0 edges for the vibrating glass. The channel is two mirrored halves, whose backs are capped with hydrogen and face each other across a gap.", "check_against_measurements": {"summary": "Barriers for holes were compared with 18 photoemission values from three groups, mostly of simple oxides on GaN. A change of insulator within one group's values was 0.63 eV off, against 1.03 eV for predicting no change, but among the metal oxides alone it was hardly better than predicting no change. Barriers for electrons failed the same check (1.6 eV off, no better than no change), and oxynitrides, the interface's own dipole and the other properties are unchecked.", "properties": {"barrier for holes": {"bar": "missed, with an error in a change of 0.63 eV, where 0.5 was allowed and predicting no change gives 1.03", "least_change_taken_as_resolved": "0.65 eV"}}, "failed": {"barrier for electrons": "an error in a change of 1.63 eV, against a bar of 0.50 and 1.60 for predicting no change"}}, "known_limit": "Against 12 measured cases on GaN and SiC, ten of this method's conduction edges were within about 0.8 eV, as often high as low. MgO's was about 3 eV too low, and that of an oxide of Al and Ti 1.5 eV too high. So a change in the barrier for electrons between insulators was no better than predicting none.", "caveats": ["By our own rule, a cell is partly crystallised if its cations' strongest Bragg peak is over half a perfect crystal's. Glassy ones have 0.15 to 0.4 of it, and some lie between.", "The hybrid's gaps of these glasses can miss those of real films by about 2 eV either way. Silica's is 9.9 eV against a measured 8.9 (Afanas'ev and Stesmans, 2000), and MgO's barriers on GaN are 2.3 eV for holes and 0.1 for electrons, against a measured 1.2 and 2.8 (Supardan and colleagues, 2019)."], "against_photoemission": "This very pair wasn't compared. In the check's ZnO on GaN, the barrier for holes is 0.71 eV below one group's measured value. This design may miss by another amount.", "quench_ps": 13.8, "partly_crystallised": false, "strongest_bragg_peak_of_the_cations": 0.289, "barriers_ev": {"electrons": 0.425, "holes": 0.626}, "r2scan_gap_at_one_k_point_ev": 2.346, "largest_force_left_ev_angstrom": 0.157, "structure_from_learned_potential": {"lattice_angstrom": [[9.567, 5.524, 0.0], [-9.567, 5.524, 0.0], [0.0, 0.0, 46.799]], "sites_fractional": [["Ga", 0.0043, 0.5004, 0.5998], ["Ga", 0.1696, 0.8354, 0.5993], ["Ga", 0.001, 0.9989, 0.6007], ["Ga", 0.17, 0.3328, 0.5994], ["Ga", 0.3355, 0.6702, 0.6006], ["Ga", 0.3362, 0.168, 0.6003], ["Ga", 0.5044, 0.5015, 0.599], ["Ga", 0.6686, 0.8331, 0.6008], ["Ga", 0.5009, 0.9997, 0.5975], ["Ga", 0.67, 0.3357, 0.5992], ["Ga", 0.8359, 0.6691, 0.5995], ["Ga", 0.8406, 0.1686, 0.5979], ["N", 0.1691, 0.6683, 0.5862], ["N", 0.3348, 0.0021, 0.5854], ["N", 0.1682, 0.1653, 0.5865], ["N", 0.3365, 0.5024, 0.5865], ["N", 0.503, 0.8331, 0.5859], ["N", 0.5021, 0.3338, 0.5859], ["N", 0.6694, 0.6683, 0.5858], ["N", 0.8346, 0.9982, 0.586], ["N", 0.6708, 0.1683, 0.5858], ["N", 0.8375, 0.5023, 0.5863], ["N", 0.0024, 0.8341, 0.5858], ["N", 0.0057, 0.3358, 0.5851], ["Ga", 0.1671, 0.6669, 0.5444], ["Ga", 0.3331, 0.0004, 0.5439], ["Ga", 0.1667, 0.1662, 0.5445], ["Ga", 0.3337, 0.5005, 0.5445], ["Ga", 0.5005, 0.8327, 0.5442], ["Ga", 0.5, 0.3331, 0.5442], ["Ga", 0.6672, 0.6672, 0.5442], ["Ga", 0.8334, 0.9991, 0.5443], ["Ga", 0.6673, 0.1671, 0.544], ["Ga", 0.8341, 0.5006, 0.5443], ["Ga", 0.0003, 0.8336, 0.5443], ["Ga", 0.0011, 0.334, 0.5438], ["N", 0.0, 0.5, 0.5304], ["N", 0.1667, 0.8333, 0.5304], ["N", 0.0, 0.0, 0.5304], ["N", 0.1667, 0.3333, 0.5304], ["N", 0.3333, 0.6667, 0.5304], ["N", 0.3333, 0.1667, 0.5304], ["N", 0.5, 0.5, 0.5304], ["N", 0.6667, 0.8333, 0.5304], ["N", 0.5, 0.0, 0.5304], ["N", 0.6667, 0.3333, 0.5304], ["N", 0.8333, 0.6667, 0.5304], ["N", 0.8333, 0.1667, 0.5304], ["Ga", 0.0, 0.5, 0.4885], ["Ga", 0.1667, 0.8333, 0.4885], ["Ga", 0.0, 0.0, 0.4885], ["Ga", 0.1667, 0.3333, 0.4885], ["Ga", 0.3333, 0.6667, 0.4885], ["Ga", 0.3333, 0.1667, 0.4885], ["Ga", 0.5, 0.5, 0.4885], ["Ga", 0.6667, 0.8333, 0.4885], ["Ga", 0.5, 0.0, 0.4885], ["Ga", 0.6667, 0.3333, 0.4885], ["Ga", 0.8333, 0.6667, 0.4885], ["Ga", 0.8333, 0.1667, 0.4885], ["N", 0.1667, 0.6667, 0.4749], ["N", 0.3333, 1.0, 0.4749], ["N", 0.1667, 0.1667, 0.4749], ["N", 0.3333, 0.5, 0.4749], ["N", 0.5, 0.8333, 0.4749], ["N", 0.5, 0.3333, 0.4749], ["N", 0.6667, 0.6667, 0.4749], ["N", 0.8333, 1.0, 0.4749], ["N", 0.6667, 0.1667, 0.4749], ["N", 0.8333, 0.5, 0.4749], ["N", 0.0, 0.8333, 0.4749], ["N", 1.0, 0.3333, 0.4749], ["Ga", 0.1667, 0.6667, 0.433], ["Ga", 0.3333, 1.0, 0.433], ["Ga", 0.1667, 0.1667, 0.433], ["Ga", 0.3333, 0.5, 0.433], ["Ga", 0.5, 0.8333, 0.433], ["Ga", 0.5, 0.3333, 0.433], ["Ga", 0.6667, 0.6667, 0.433], ["Ga", 0.8333, 1.0, 0.433], ["Ga", 0.6667, 0.1667, 0.433], ["Ga", 0.8333, 0.5, 0.433], ["Ga", 0.0, 0.8333, 0.433], ["Ga", 1.0, 0.3333, 0.433], ["N", 0.0, 0.5, 0.4194], ["N", 0.1667, 0.8333, 0.4194], ["N", 0.0, 0.0, 0.4194], ["N", 0.1667, 0.3333, 0.4194], ["N", 0.3333, 0.6667, 0.4194], ["N", 0.3333, 0.1667, 0.4194], ["N", 0.5, 0.5, 0.4194], ["N", 0.6667, 0.8333, 0.4194], ["N", 0.5, 0.0, 0.4194], ["N", 0.6667, 0.3333, 0.4194], ["N", 0.8333, 0.6667, 0.4194], ["N", 0.8333, 0.1667, 0.4194], ["Ga", 0.0, 0.5, 0.3776], ["Ga", 0.1667, 0.8333, 0.3776], ["Ga", 0.0, 0.0, 0.3776], ["Ga", 0.1667, 0.3333, 0.3776], ["Ga", 0.3333, 0.6667, 0.3776], ["Ga", 0.3333, 0.1667, 0.3776], ["Ga", 0.5, 0.5, 0.3776], ["Ga", 0.6667, 0.8333, 0.3776], ["Ga", 0.5, 0.0, 0.3776], ["Ga", 0.6667, 0.3333, 0.3776], ["Ga", 0.8333, 0.6667, 0.3776], ["Ga", 0.8333, 0.1667, 0.3776], ["N", 0.1667, 0.6667, 0.3639], ["N", 0.3333, 1.0, 0.3639], ["N", 0.1667, 0.1667, 0.3639], ["N", 0.3333, 0.5, 0.3639], ["N", 0.5, 0.8333, 0.3639], ["N", 0.5, 0.3333, 0.3639], ["N", 0.6667, 0.6667, 0.3639], ["N", 0.8333, 1.0, 0.3639], ["N", 0.6667, 0.1667, 0.3639], ["N", 0.8333, 0.5, 0.3639], ["N", 0.0, 0.8333, 0.3639], ["N", 1.0, 0.3333, 0.3639], ["H", 0.3333, 1.0, 0.3421], ["H", 0.1667, 0.1667, 0.3421], ["H", 0.3333, 0.5, 0.3421], ["H", 0.5, 0.8333, 0.3421], ["H", 0.6667, 0.6667, 0.3421], ["H", 0.6667, 0.1667, 0.3421], ["H", 0.8333, 0.5, 0.3421], ["H", 0.0, 0.8333, 0.3421], ["H", 1.0, 0.3333, 0.3421], ["Ga", 0.9975, 0.5031, 0.9996], ["Ga", 0.1633, 0.8365, 0.9999], ["Ga", 0.9966, 0.0043, 0.0002], ["Ga", 0.1633, 0.3367, 0.9994], ["Ga", 0.3296, 0.6692, 0.0004], ["Ga", 0.3317, 0.1691, 0.9992], ["Ga", 0.4963, 0.5016, 0.0019], ["Ga", 0.6638, 0.8356, 0.001], ["Ga", 0.4973, 0.0021, 0.9988], ["Ga", 0.6626, 0.3341, 0.9992], ["Ga", 0.8315, 0.6696, 0.0002], ["Ga", 0.831, 0.1705, 0.9989], ["N", 0.1618, 0.6689, 0.0139], ["N", 0.3327, 0.0037, 0.0131], ["N", 0.1661, 0.1708, 0.0129], ["N", 0.3285, 0.5018, 0.0139], ["N", 0.4956, 0.8362, 0.0136], ["N", 0.4981, 0.3343, 0.0137], ["N", 0.6639, 0.668, 0.0144], ["N", 0.8309, 0.0048, 0.0137], ["N", 0.6638, 0.1674, 0.0129], ["N", 0.8297, 0.5004, 0.013], ["N", 0.9976, 0.838, 0.0138], ["N", 0.9975, 0.3356, 0.0133], ["Ga", 0.1658, 0.6669, 0.0554], ["Ga", 0.3336, 0.0005, 0.055], ["Ga", 0.167, 0.1673, 0.0551], ["Ga", 0.3323, 0.5001, 0.0556], ["Ga", 0.4994, 0.8339, 0.0553], ["Ga", 0.5, 0.3331, 0.0554], ["Ga", 0.6668, 0.667, 0.0557], ["Ga", 0.8333, 0.001, 0.0553], ["Ga", 0.6664, 0.1665, 0.0549], ["Ga", 0.8329, 0.4999, 0.0551], ["Ga", 0.9999, 0.834, 0.0553], ["Ga", 0.9997, 0.3335, 0.0551], ["N", 0.0, 0.5, 0.0692], ["N", 0.1667, 0.8333, 0.0692], ["N", 0.0, 0.0, 0.0692], ["N", 0.1667, 0.3333, 0.0692], ["N", 0.3333, 0.6667, 0.0692], ["N", 0.3333, 0.1667, 0.0692], ["N", 0.5, 0.5, 0.0692], ["N", 0.6667, 0.8333, 0.0692], ["N", 0.5, 0.0, 0.0692], ["N", 0.6667, 0.3333, 0.0692], ["N", 0.8333, 0.6667, 0.0692], ["N", 0.8333, 0.1667, 0.0692], ["Ga", 0.0, 0.5, 0.111], ["Ga", 0.1667, 0.8333, 0.111], ["Ga", 0.0, 0.0, 0.111], ["Ga", 0.1667, 0.3333, 0.111], ["Ga", 0.3333, 0.6667, 0.111], ["Ga", 0.3333, 0.1667, 0.111], ["Ga", 0.5, 0.5, 0.111], ["Ga", 0.6667, 0.8333, 0.111], ["Ga", 0.5, 0.0, 0.111], ["Ga", 0.6667, 0.3333, 0.111], ["Ga", 0.8333, 0.6667, 0.111], ["Ga", 0.8333, 0.1667, 0.111], ["N", 0.1667, 0.6667, 0.1247], ["N", 0.3333, 1.0, 0.1247], ["N", 0.1667, 0.1667, 0.1247], ["N", 0.3333, 0.5, 0.1247], ["N", 0.5, 0.8333, 0.1247], ["N", 0.5, 0.3333, 0.1247], ["N", 0.6667, 0.6667, 0.1247], ["N", 0.8333, 1.0, 0.1247], ["N", 0.6667, 0.1667, 0.1247], ["N", 0.8333, 0.5, 0.1247], ["N", 0.0, 0.8333, 0.1247], ["N", 1.0, 0.3333, 0.1247], ["Ga", 0.1667, 0.6667, 0.1665], ["Ga", 0.3333, 1.0, 0.1665], ["Ga", 0.1667, 0.1667, 0.1665], ["Ga", 0.3333, 0.5, 0.1665], ["Ga", 0.5, 0.8333, 0.1665], ["Ga", 0.5, 0.3333, 0.1665], ["Ga", 0.6667, 0.6667, 0.1665], ["Ga", 0.8333, 1.0, 0.1665], ["Ga", 0.6667, 0.1667, 0.1665], ["Ga", 0.8333, 0.5, 0.1665], ["Ga", 0.0, 0.8333, 0.1665], ["Ga", 1.0, 0.3333, 0.1665], ["N", 0.0, 0.5, 0.1802], ["N", 0.1667, 0.8333, 0.1802], ["N", 0.0, 0.0, 0.1802], ["N", 0.1667, 0.3333, 0.1802], ["N", 0.3333, 0.6667, 0.1802], ["N", 0.3333, 0.1667, 0.1802], ["N", 0.5, 0.5, 0.1802], ["N", 0.6667, 0.8333, 0.1802], ["N", 0.5, 0.0, 0.1802], ["N", 0.6667, 0.3333, 0.1802], ["N", 0.8333, 0.6667, 0.1802], ["N", 0.8333, 0.1667, 0.1802], ["Ga", 0.0, 0.5, 0.222], ["Ga", 0.1667, 0.8333, 0.222], ["Ga", 0.0, 0.0, 0.222], ["Ga", 0.1667, 0.3333, 0.222], ["Ga", 0.3333, 0.6667, 0.222], ["Ga", 0.3333, 0.1667, 0.222], ["Ga", 0.5, 0.5, 0.222], ["Ga", 0.6667, 0.8333, 0.222], ["Ga", 0.5, 0.0, 0.222], ["Ga", 0.6667, 0.3333, 0.222], ["Ga", 0.8333, 0.6667, 0.222], ["Ga", 0.8333, 0.1667, 0.222], ["N", 0.1667, 0.6667, 0.2357], ["N", 0.3333, 1.0, 0.2357], ["N", 0.1667, 0.1667, 0.2357], ["N", 0.3333, 0.5, 0.2357], ["N", 0.5, 0.8333, 0.2357], ["N", 0.5, 0.3333, 0.2357], ["N", 0.6667, 0.6667, 0.2357], ["N", 0.8333, 1.0, 0.2357], ["N", 0.6667, 0.1667, 0.2357], ["N", 0.8333, 0.5, 0.2357], ["N", 0.0, 0.8333, 0.2357], ["N", 1.0, 0.3333, 0.2357], ["H", 0.3333, 1.0, 0.2575], ["H", 0.1667, 0.1667, 0.2575], ["H", 0.3333, 0.5, 0.2575], ["H", 0.5, 0.8333, 0.2575], ["H", 0.6667, 0.6667, 0.2575], ["H", 0.6667, 0.1667, 0.2575], ["H", 0.8333, 0.5, 0.2575], ["H", 0.0, 0.8333, 0.2575], ["H", 1.0, 0.3333, 0.2575], ["O", 0.9806, 0.8611, 0.9045], ["O", 0.8391, 0.823, 0.6889], ["Zn", 0.0133, 0.6996, 0.8962], ["O", 0.5595, 0.9997, 0.741], ["Zr", 0.057, 0.8452, 0.8265], ["Zn", 0.6509, 0.5945, 0.769], ["O", 0.7905, 0.3364, 0.846], ["O", 0.1763, 0.334, 0.6392], ["O", 0.6575, 0.314, 0.9593], ["O", 0.6605, 0.8184, 0.8647], ["Zn", 0.5083, 0.8401, 0.6627], ["Zn", 0.4658, 0.8741, 0.8285], ["Zn", 0.658, 0.6643, 0.9488], ["O", 0.9907, 0.9835, 0.6399], ["O", 0.1739, 0.6861, 0.9106], ["Zn", 0.8706, 0.836, 0.7304], ["O", 0.3264, 0.0132, 0.9063], ["Zr", 0.1646, 0.5288, 0.9338], ["Zr", 0.4741, 0.6734, 0.8875], ["Zn", 0.1635, 0.0261, 0.8907], ["O", 0.9467, 0.1551, 0.7933], ["Zn", 0.3065, 0.8365, 0.9409], ["O", 0.5161, 0.0056, 0.8592], ["Zn", 0.8433, 0.4975, 0.6602], ["Zn", 0.1792, 0.6617, 0.6696], ["Zn", 0.0396, 0.1527, 0.7256], ["O", 0.8537, 0.1654, 0.7367], ["Zn", 0.5163, 0.3392, 0.6622], ["O", 0.3464, 0.1716, 0.6402], ["O", 0.4778, 0.2615, 0.8405], ["O", 0.1233, 0.4007, 0.853], ["O", 0.6898, 0.5054, 0.686], ["Zr", 0.482, 0.1608, 0.9307], ["Zn", 0.9383, 0.3315, 0.8696], ["O", 0.9914, 0.489, 0.9595], ["O", 0.0034, 0.6594, 0.6833], ["O", 0.7134, 0.5516, 0.8539], ["O", 0.1883, 0.4884, 0.6867], ["Zn", 0.6696, 0.4994, 0.8943], ["O", 0.5148, 0.1569, 0.6875], ["O", 0.1295, 0.4797, 0.7933], ["O", 0.3011, 0.6665, 0.9616], ["O", 0.0181, 0.1666, 0.6851], ["Zn", 0.3297, 0.8593, 0.8807], ["O", 0.4784, 0.4822, 0.7444], ["O", 0.5885, 0.6422, 0.8049], ["Zr", 0.5421, 0.4665, 0.8294], ["Zn", 0.8134, 0.5036, 0.7205], ["Zn", 0.7737, 0.1768, 0.8221], ["O", 0.3387, 0.6766, 0.6403], ["Zr", 0.0122, 0.3349, 0.6664], ["Zr", 0.3446, 0.354, 0.9359], ["O", 0.3456, 0.8404, 0.6869], ["Zr", 0.6862, 0.1625, 0.7112], ["Zn", 0.5928, 0.2107, 0.8626], ["Zn", 0.2181, 0.3183, 0.874], ["O", 0.7604, 0.2332, 0.783], ["Zn", 0.6151, 0.2851, 0.7723], ["O", 0.3461, 0.7221, 0.8059], ["Zn", 0.2399, 0.6697, 0.7724], ["O", 0.1773, 0.9976, 0.685], ["O", 0.6749, 0.3344, 0.639], ["O", 0.3386, 0.6609, 0.7388], ["Zn", 0.2312, 0.005, 0.7598], ["O", 0.8401, 0.1864, 0.9587], ["O", 0.3253, 0.3712, 0.8086], ["O", 0.1625, 0.2022, 0.9101], ["O", 0.6564, 0.2113, 0.9059], ["O", 0.4913, 0.0039, 0.9578], ["Zr", 0.3486, 0.0075, 0.6659], ["O", 0.8563, 0.176, 0.6374], ["O", 0.958, 0.4854, 0.7473], ["O", 0.6514, 0.9624, 0.8093], ["O", 0.1957, 0.9993, 0.8027], ["O", 0.9954, 0.0199, 0.9603], ["O", 0.1649, 0.338, 0.7441], ["O", 0.8494, 0.5187, 0.9068], ["O", 0.3507, 0.7, 0.859], ["O", 0.8267, 0.6558, 0.7461], ["Zn", 0.2947, 0.175, 0.8244], ["O", 0.9732, 0.6645, 0.8061], ["O", 0.1606, 0.3404, 0.9585], ["Zn", 0.3681, 0.8457, 0.7283], ["O", 0.4758, 0.8336, 0.9096], ["O", 0.1753, 0.8488, 0.639], ["O", 0.0071, 0.4882, 0.6394], ["O", 0.654, 0.3164, 0.7316], ["O", 0.052, 0.003, 0.7456], ["O", 0.3174, 0.5027, 0.9122], ["O", 0.799, 0.0083, 0.9118], ["Zn", 0.9981, 0.6686, 0.7632], ["Zr", 0.0113, 0.8328, 0.6658], ["Zn", 0.6773, 0.1627, 0.6509], ["O", 0.3867, 0.197, 0.7583], ["Zn", 0.9965, 0.8458, 0.9466], ["O", 0.4099, 0.4966, 0.8579], ["O", 0.5122, 0.505, 0.639], ["O", 0.9087, 0.9032, 0.8209], ["Zn", 0.956, 0.9886, 0.7814], ["O", 0.4923, 0.6422, 0.688], ["Zr", 0.3428, 0.5097, 0.7183], ["Zn", 0.6217, 0.9429, 0.9383], ["O", 0.1522, 0.1265, 0.8544], ["O", 0.655, 0.827, 0.9624], ["O", 0.4852, 0.4998, 0.9624], ["Zr", 0.8211, 0.3607, 0.9326], ["Zr", 0.6645, 0.6589, 0.6682], ["Zr", 0.7115, 0.0204, 0.7681], ["O", 0.4968, 0.0004, 0.637], ["Zn", 0.8169, 0.4974, 0.8243], ["Zn", 0.839, 0.005, 0.6619], ["Zn", 0.3216, 0.3314, 0.7687], ["Zn", 0.7992, 0.8366, 0.895], ["Zr", 0.2782, 0.533, 0.827], ["O", 0.162, 0.8523, 0.9611], ["O", 0.6673, 0.8243, 0.6409], ["O", 0.8347, 0.674, 0.6394], ["Zr", 0.9741, 0.1508, 0.9335], ["O", 0.7695, 0.8821, 0.7596], ["O", 0.8419, 0.3229, 0.6866], ["O", 0.9848, 0.3409, 0.9118], ["O", 0.8521, 0.1338, 0.8558], ["O", 0.4869, 0.3367, 0.9109], ["Zn", 0.7003, 0.8161, 0.8238], ["O", 0.3504, 0.1945, 0.9592], ["O", 0.1357, 0.826, 0.8631], ["Zr", 0.9867, 0.3411, 0.7665], ["O", 0.8319, 0.6829, 0.9612], ["O", 0.201, 0.8148, 0.7539], ["O", 0.6386, 0.6524, 0.9076], ["O", 0.6762, 0.0206, 0.6812], ["Zn", 0.6806, 0.0045, 0.8769], ["Zn", 0.3422, 0.5096, 0.6545], ["Zn", 0.4716, 0.3045, 0.7217], ["O", 0.6581, 0.4438, 0.7951], ["Zn", 0.1977, 0.1857, 0.6675], ["Zn", 0.9878, 0.1113, 0.8347], ["O", 0.3614, 0.3336, 0.6914]]}, "structure_after_r2scan": {"lattice_angstrom": [[9.567, 5.524, 0.0], [-9.567, 5.524, 0.0], [0.0, 0.0, 46.799]], "sites_fractional": [["Ga", 0.0028, 0.4981, 0.6], ["Ga", 0.1677, 0.8333, 0.5993], ["Ga", 0.9997, 0.9968, 0.6006], ["Ga", 0.1678, 0.3305, 0.5995], ["Ga", 0.334, 0.6678, 0.6005], ["Ga", 0.3346, 0.1659, 0.6002], ["Ga", 0.5024, 0.4993, 0.5988], ["Ga", 0.6672, 0.8313, 0.6006], ["Ga", 0.4988, 0.9976, 0.5977], ["Ga", 0.6682, 0.3334, 0.5993], ["Ga", 0.8345, 0.6673, 0.5993], ["Ga", 0.8388, 0.1665, 0.5981], ["N", 0.1676, 0.6663, 0.5863], ["N", 0.3331, 1.0, 0.5854], ["N", 0.167, 0.1636, 0.5864], ["N", 0.3346, 0.5001, 0.5864], ["N", 0.5016, 0.8315, 0.586], ["N", 0.5008, 0.3319, 0.5859], ["N", 0.668, 0.6666, 0.5857], ["N", 0.8335, 0.9967, 0.5861], ["N", 0.6692, 0.1661, 0.5859], ["N", 0.8361, 0.5002, 0.5863], ["N", 0.0012, 0.8324, 0.5857], ["N", 0.0037, 0.3338, 0.5852], ["Ga", 0.1669, 0.6667, 0.5444], ["Ga", 0.3329, 0.0002, 0.5439], ["Ga", 0.1665, 0.166, 0.5445], ["Ga", 0.3333, 0.5002, 0.5445], ["Ga", 0.5004, 0.8326, 0.5442], ["Ga", 0.4999, 0.3329, 0.5441], ["Ga", 0.667, 0.667, 0.5441], ["Ga", 0.8333, 0.999, 0.5443], ["Ga", 0.6671, 0.1669, 0.544], ["Ga", 0.834, 0.5003, 0.5444], ["Ga", 0.0002, 0.8335, 0.5442], ["Ga", 0.0009, 0.3338, 0.5439], ["N", 0.0, 0.5, 0.5304], ["N", 0.1667, 0.8333, 0.5304], ["N", 0.0, 0.0, 0.5304], ["N", 0.1667, 0.3333, 0.5304], ["N", 0.3333, 0.6667, 0.5304], ["N", 0.3333, 0.1667, 0.5304], ["N", 0.5, 0.5, 0.5304], ["N", 0.6667, 0.8333, 0.5304], ["N", 0.5, 0.0, 0.5304], ["N", 0.6667, 0.3333, 0.5304], ["N", 0.8333, 0.6667, 0.5304], ["N", 0.8333, 0.1667, 0.5304], ["Ga", 0.0, 0.5, 0.4885], ["Ga", 0.1667, 0.8333, 0.4885], ["Ga", 0.0, 0.0, 0.4885], ["Ga", 0.1667, 0.3333, 0.4885], ["Ga", 0.3333, 0.6667, 0.4885], ["Ga", 0.3333, 0.1667, 0.4885], ["Ga", 0.5, 0.5, 0.4885], ["Ga", 0.6667, 0.8333, 0.4885], ["Ga", 0.5, 0.0, 0.4885], ["Ga", 0.6667, 0.3333, 0.4885], ["Ga", 0.8333, 0.6667, 0.4885], ["Ga", 0.8333, 0.1667, 0.4885], ["N", 0.1667, 0.6667, 0.4749], ["N", 0.3333, 1.0, 0.4749], ["N", 0.1667, 0.1667, 0.4749], ["N", 0.3333, 0.5, 0.4749], ["N", 0.5, 0.8333, 0.4749], ["N", 0.5, 0.3333, 0.4749], ["N", 0.6667, 0.6667, 0.4749], ["N", 0.8333, 1.0, 0.4749], ["N", 0.6667, 0.1667, 0.4749], ["N", 0.8333, 0.5, 0.4749], ["N", 0.0, 0.8333, 0.4749], ["N", 1.0, 0.3333, 0.4749], ["Ga", 0.1667, 0.6667, 0.433], ["Ga", 0.3333, 1.0, 0.433], ["Ga", 0.1667, 0.1667, 0.433], ["Ga", 0.3333, 0.5, 0.433], ["Ga", 0.5, 0.8333, 0.433], ["Ga", 0.5, 0.3333, 0.433], ["Ga", 0.6667, 0.6667, 0.433], ["Ga", 0.8333, 1.0, 0.433], ["Ga", 0.6667, 0.1667, 0.433], ["Ga", 0.8333, 0.5, 0.433], ["Ga", 0.0, 0.8333, 0.433], ["Ga", 1.0, 0.3333, 0.433], ["N", 0.0, 0.5, 0.4194], ["N", 0.1667, 0.8333, 0.4194], ["N", 0.0, 0.0, 0.4194], ["N", 0.1667, 0.3333, 0.4194], ["N", 0.3333, 0.6667, 0.4194], ["N", 0.3333, 0.1667, 0.4194], ["N", 0.5, 0.5, 0.4194], ["N", 0.6667, 0.8333, 0.4194], ["N", 0.5, 0.0, 0.4194], ["N", 0.6667, 0.3333, 0.4194], ["N", 0.8333, 0.6667, 0.4194], ["N", 0.8333, 0.1667, 0.4194], ["Ga", 0.0, 0.5, 0.3776], ["Ga", 0.1667, 0.8333, 0.3776], ["Ga", 0.0, 0.0, 0.3776], ["Ga", 0.1667, 0.3333, 0.3776], ["Ga", 0.3333, 0.6667, 0.3776], ["Ga", 0.3333, 0.1667, 0.3776], ["Ga", 0.5, 0.5, 0.3776], ["Ga", 0.6667, 0.8333, 0.3776], ["Ga", 0.5, 0.0, 0.3776], ["Ga", 0.6667, 0.3333, 0.3776], ["Ga", 0.8333, 0.6667, 0.3776], ["Ga", 0.8333, 0.1667, 0.3776], ["N", 0.1667, 0.6667, 0.3639], ["N", 0.3333, 1.0, 0.3639], ["N", 0.1667, 0.1667, 0.3639], ["N", 0.3333, 0.5, 0.3639], ["N", 0.5, 0.8333, 0.3639], ["N", 0.5, 0.3333, 0.3639], ["N", 0.6667, 0.6667, 0.3639], ["N", 0.8333, 1.0, 0.3639], ["N", 0.6667, 0.1667, 0.3639], ["N", 0.8333, 0.5, 0.3639], ["N", 0.0, 0.8333, 0.3639], ["N", 1.0, 0.3333, 0.3639], ["H", 0.3333, 1.0, 0.3421], ["H", 0.1667, 0.1667, 0.3421], ["H", 0.3333, 0.5, 0.3421], ["H", 0.5, 0.8333, 0.3421], ["H", 0.6667, 0.6667, 0.3421], ["H", 0.6667, 0.1667, 0.3421], ["H", 0.8333, 0.5, 0.3421], ["H", 0.0, 0.8333, 0.3421], ["H", 1.0, 0.3333, 0.3421], ["Ga", 0.9995, 0.5017, 0.9996], ["Ga", 0.1652, 0.8353, 1.0], ["Ga", 0.9985, 0.0032, 0.0002], ["Ga", 0.165, 0.3351, 0.9994], ["Ga", 0.3307, 0.6676, 0.0006], ["Ga", 0.3337, 0.1678, 0.9995], ["Ga", 0.4977, 0.5, 0.0021], ["Ga", 0.6653, 0.8343, 0.0012], ["Ga", 0.4993, 0.0007, 0.999], ["Ga", 0.6649, 0.3327, 0.9993], ["Ga", 0.8333, 0.6684, 0.0004], ["Ga", 0.8333, 0.1692, 0.9988], ["N", 0.1633, 0.6677, 0.014], ["N", 0.3346, 0.0025, 0.0132], ["N", 0.168, 0.1696, 0.013], ["N", 0.33, 0.5004, 0.014], ["N", 0.497, 0.8348, 0.0137], ["N", 0.5002, 0.3331, 0.0138], ["N", 0.6654, 0.6667, 0.0145], ["N", 0.8328, 0.0037, 0.0137], ["N", 0.6661, 0.1662, 0.0129], ["N", 0.8318, 0.4992, 0.013], ["N", 0.9996, 0.8372, 0.0139], ["N", 0.9995, 0.3345, 0.0133], ["Ga", 0.1658, 0.6667, 0.0554], ["Ga", 0.3338, 0.0004, 0.055], ["Ga", 0.1671, 0.1673, 0.0551], ["Ga", 0.3324, 0.4999, 0.0556], ["Ga", 0.4994, 0.8338, 0.0553], ["Ga", 0.5003, 0.3329, 0.0554], ["Ga", 0.6669, 0.6668, 0.0558], ["Ga", 0.8335, 0.001, 0.0553], ["Ga", 0.6667, 0.1663, 0.0549], ["Ga", 0.8331, 0.4997, 0.055], ["Ga", 0.0001, 0.834, 0.0554], ["Ga", 0.9999, 0.3334, 0.0551], ["N", 0.0, 0.5, 0.0692], ["N", 0.1667, 0.8333, 0.0692], ["N", 0.0, 0.0, 0.0692], ["N", 0.1667, 0.3333, 0.0692], ["N", 0.3333, 0.6667, 0.0692], ["N", 0.3333, 0.1667, 0.0692], ["N", 0.5, 0.5, 0.0692], ["N", 0.6667, 0.8333, 0.0692], ["N", 0.5, 0.0, 0.0692], ["N", 0.6667, 0.3333, 0.0692], ["N", 0.8333, 0.6667, 0.0692], ["N", 0.8333, 0.1667, 0.0692], ["Ga", 0.0, 0.5, 0.111], ["Ga", 0.1667, 0.8333, 0.111], ["Ga", 0.0, 0.0, 0.111], ["Ga", 0.1667, 0.3333, 0.111], ["Ga", 0.3333, 0.6667, 0.111], ["Ga", 0.3333, 0.1667, 0.111], ["Ga", 0.5, 0.5, 0.111], ["Ga", 0.6667, 0.8333, 0.111], ["Ga", 0.5, 0.0, 0.111], ["Ga", 0.6667, 0.3333, 0.111], ["Ga", 0.8333, 0.6667, 0.111], ["Ga", 0.8333, 0.1667, 0.111], ["N", 0.1667, 0.6667, 0.1247], ["N", 0.3333, 1.0, 0.1247], ["N", 0.1667, 0.1667, 0.1247], ["N", 0.3333, 0.5, 0.1247], ["N", 0.5, 0.8333, 0.1247], ["N", 0.5, 0.3333, 0.1247], ["N", 0.6667, 0.6667, 0.1247], ["N", 0.8333, 1.0, 0.1247], ["N", 0.6667, 0.1667, 0.1247], ["N", 0.8333, 0.5, 0.1247], ["N", 0.0, 0.8333, 0.1247], ["N", 1.0, 0.3333, 0.1247], ["Ga", 0.1667, 0.6667, 0.1665], ["Ga", 0.3333, 1.0, 0.1665], ["Ga", 0.1667, 0.1667, 0.1665], ["Ga", 0.3333, 0.5, 0.1665], ["Ga", 0.5, 0.8333, 0.1665], ["Ga", 0.5, 0.3333, 0.1665], ["Ga", 0.6667, 0.6667, 0.1665], ["Ga", 0.8333, 1.0, 0.1665], ["Ga", 0.6667, 0.1667, 0.1665], ["Ga", 0.8333, 0.5, 0.1665], ["Ga", 0.0, 0.8333, 0.1665], ["Ga", 1.0, 0.3333, 0.1665], ["N", 0.0, 0.5, 0.1802], ["N", 0.1667, 0.8333, 0.1802], ["N", 0.0, 0.0, 0.1802], ["N", 0.1667, 0.3333, 0.1802], ["N", 0.3333, 0.6667, 0.1802], ["N", 0.3333, 0.1667, 0.1802], ["N", 0.5, 0.5, 0.1802], ["N", 0.6667, 0.8333, 0.1802], ["N", 0.5, 0.0, 0.1802], ["N", 0.6667, 0.3333, 0.1802], ["N", 0.8333, 0.6667, 0.1802], ["N", 0.8333, 0.1667, 0.1802], ["Ga", 0.0, 0.5, 0.222], ["Ga", 0.1667, 0.8333, 0.222], ["Ga", 0.0, 0.0, 0.222], ["Ga", 0.1667, 0.3333, 0.222], ["Ga", 0.3333, 0.6667, 0.222], ["Ga", 0.3333, 0.1667, 0.222], ["Ga", 0.5, 0.5, 0.222], ["Ga", 0.6667, 0.8333, 0.222], ["Ga", 0.5, 0.0, 0.222], ["Ga", 0.6667, 0.3333, 0.222], ["Ga", 0.8333, 0.6667, 0.222], ["Ga", 0.8333, 0.1667, 0.222], ["N", 0.1667, 0.6667, 0.2357], ["N", 0.3333, 1.0, 0.2357], ["N", 0.1667, 0.1667, 0.2357], ["N", 0.3333, 0.5, 0.2357], ["N", 0.5, 0.8333, 0.2357], ["N", 0.5, 0.3333, 0.2357], ["N", 0.6667, 0.6667, 0.2357], ["N", 0.8333, 1.0, 0.2357], ["N", 0.6667, 0.1667, 0.2357], ["N", 0.8333, 0.5, 0.2357], ["N", 0.0, 0.8333, 0.2357], ["N", 1.0, 0.3333, 0.2357], ["H", 0.3333, 1.0, 0.2575], ["H", 0.1667, 0.1667, 0.2575], ["H", 0.3333, 0.5, 0.2575], ["H", 0.5, 0.8333, 0.2575], ["H", 0.6667, 0.6667, 0.2575], ["H", 0.6667, 0.1667, 0.2575], ["H", 0.8333, 0.5, 0.2575], ["H", 0.0, 0.8333, 0.2575], ["H", 1.0, 0.3333, 0.2575], ["O", 0.986, 0.854, 0.9045], ["O", 0.8319, 0.8168, 0.6884], ["Zn", 0.0185, 0.6923, 0.896], ["O", 0.5482, 0.9831, 0.7406], ["Zr", 0.0645, 0.8362, 0.8267], ["Zn", 0.6368, 0.5836, 0.7698], ["O", 0.7973, 0.3256, 0.8471], ["O", 0.1709, 0.3284, 0.6391], ["O", 0.6624, 0.3109, 0.9596], ["O", 0.6677, 0.8095, 0.865], ["Zn", 0.5022, 0.8358, 0.6621], ["Zn", 0.4681, 0.8628, 0.8288], ["Zn", 0.66, 0.6609, 0.9491], ["O", 0.9895, 0.9803, 0.6399], ["O", 0.1793, 0.6806, 0.9105], ["Zn", 0.8506, 0.814, 0.7299], ["O", 0.3319, 0.0068, 0.9067], ["Zr", 0.1687, 0.5236, 0.9338], ["Zr", 0.4793, 0.6636, 0.8877], ["Zn", 0.1688, 0.0176, 0.8908], ["O", 0.9668, 0.1447, 0.7933], ["Zn", 0.3086, 0.8308, 0.9408], ["O", 0.5268, 0.9991, 0.8593], ["Zn", 0.8403, 0.495, 0.659], ["Zn", 0.1735, 0.6542, 0.6689], ["Zn", 0.0432, 0.1327, 0.7244], ["O", 0.8397, 0.1448, 0.7373], ["Zn", 0.5114, 0.3338, 0.6624], ["O", 0.3429, 0.1667, 0.6401], ["O", 0.4813, 0.2479, 0.8417], ["O", 0.136, 0.396, 0.8525], ["O", 0.6845, 0.5002, 0.6849], ["Zr", 0.4851, 0.1557, 0.9313], ["Zn", 0.9515, 0.3238, 0.869], ["O", 0.9951, 0.4842, 0.9597], ["O", 0.9973, 0.6536, 0.6832], ["O", 0.715, 0.5405, 0.8548], ["O", 0.1838, 0.4825, 0.6863], ["Zn", 0.6741, 0.493, 0.8953], ["O", 0.5071, 0.1533, 0.6883], ["O", 0.1395, 0.4641, 0.7927], ["O", 0.3025, 0.6613, 0.9618], ["O", 0.0122, 0.159, 0.6851], ["Zn", 0.3383, 0.8528, 0.8813], ["O", 0.4686, 0.4684, 0.7455], ["O", 0.5695, 0.6247, 0.8067], ["Zr", 0.5445, 0.4495, 0.8298], ["Zn", 0.7944, 0.4931, 0.7184], ["Zn", 0.7695, 0.1566, 0.8243], ["O", 0.3364, 0.672, 0.6402], ["Zr", 0.0071, 0.3287, 0.6669], ["Zr", 0.3475, 0.3491, 0.9361], ["O", 0.3383, 0.8335, 0.6864], ["Zr", 0.6814, 0.1526, 0.7118], ["Zn", 0.5996, 0.203, 0.8641], ["Zn", 0.2274, 0.3068, 0.8728], ["O", 0.7708, 0.2113, 0.7853], ["Zn", 0.714, 0.3394, 0.771], ["O", 0.3425, 0.7137, 0.8059], ["Zn", 0.2351, 0.6551, 0.7725], ["O", 0.1726, 0.9923, 0.685], ["O", 0.6718, 0.3299, 0.639], ["O", 0.3325, 0.6465, 0.7385], ["Zn", 0.2109, 0.9764, 0.7581], ["O", 0.8441, 0.1821, 0.9586], ["O", 0.3301, 0.3525, 0.8089], ["O", 0.1669, 0.1972, 0.9097], ["O", 0.6592, 0.2052, 0.9065], ["O", 0.4943, 0.9995, 0.958], ["Zr", 0.3437, 0.0026, 0.666], ["O", 0.8526, 0.1717, 0.6377], ["O", 0.9269, 0.4529, 0.7534], ["O", 0.6538, 0.9491, 0.8097], ["O", 0.204, 0.9835, 0.8023], ["O", 0.9992, 0.0173, 0.9604], ["O", 0.1549, 0.3213, 0.7423], ["O", 0.8549, 0.5134, 0.9072], ["O", 0.363, 0.6931, 0.8582], ["O", 0.8138, 0.6371, 0.7464], ["Zn", 0.3008, 0.1587, 0.8237], ["O", 0.9778, 0.6532, 0.8074], ["O", 0.164, 0.3354, 0.9587], ["Zn", 0.3567, 0.8273, 0.7275], ["O", 0.4783, 0.8243, 0.9096], ["O", 0.1705, 0.8439, 0.639], ["O", 0.0043, 0.484, 0.6397], ["O", 0.646, 0.3041, 0.7323], ["O", 0.0294, 0.9735, 0.7446], ["O", 0.3226, 0.4986, 0.9128], ["O", 0.8033, 0.0017, 0.912], ["Zn", 0.9846, 0.6479, 0.764], ["Zr", 0.0068, 0.8276, 0.6659], ["Zn", 0.6737, 0.1591, 0.6511], ["O", 0.3331, 0.1671, 0.7516], ["Zn", 0.9995, 0.8421, 0.9465], ["O", 0.4159, 0.4839, 0.8588], ["O", 0.5083, 0.5009, 0.6387], ["O", 0.9097, 0.887, 0.8205], ["Zn", 0.9421, 0.965, 0.7808], ["O", 0.4884, 0.6344, 0.6882], ["Zr", 0.3397, 0.4952, 0.7181], ["Zn", 0.6236, 0.9373, 0.9379], ["O", 0.1582, 0.1125, 0.8541], ["O", 0.6573, 0.8239, 0.9627], ["O", 0.4872, 0.495, 0.9627], ["Zr", 0.8253, 0.3547, 0.9328], ["Zr", 0.6581, 0.6544, 0.6674], ["Zr", 0.6974, 0.0005, 0.7674], ["O", 0.492, 0.9973, 0.6371], ["Zn", 0.8261, 0.4925, 0.8274], ["Zn", 0.8362, 0.0003, 0.6618], ["Zn", 0.3097, 0.3111, 0.7687], ["Zn", 0.8056, 0.829, 0.8949], ["Zr", 0.2914, 0.5261, 0.8261], ["O", 0.1645, 0.8472, 0.9611], ["O", 0.6642, 0.8214, 0.6408], ["O", 0.8321, 0.6709, 0.639], ["Zr", 0.9783, 0.1462, 0.9332], ["O", 0.7509, 0.8565, 0.7606], ["O", 0.8373, 0.316, 0.6876], ["O", 0.9899, 0.3364, 0.9118], ["O", 0.8643, 0.1245, 0.856], ["O", 0.4903, 0.3311, 0.9115], ["Zn", 0.7003, 0.8008, 0.824], ["O", 0.353, 0.1895, 0.9595], ["O", 0.1438, 0.8185, 0.8633], ["Zr", 0.9913, 0.3176, 0.768], ["O", 0.8344, 0.6804, 0.9616], ["O", 0.1841, 0.7886, 0.7533], ["O", 0.6437, 0.6462, 0.9081], ["O", 0.6686, 0.016, 0.6808], ["Zn", 0.6895, 0.9953, 0.8768], ["Zn", 0.3369, 0.5034, 0.6548], ["Zn", 0.4554, 0.2744, 0.7212], ["O", 0.6707, 0.4443, 0.7964], ["Zn", 0.192, 0.18, 0.6663], ["Zn", 0.9957, 0.0984, 0.8339], ["O", 0.3567, 0.3293, 0.6904]]}, "definitions": "The barrier for holes is the channel's valence edge less the insulator's, and that for electrons is the insulator's conduction edge less the channel's. By our own rule, the glass's valence edge passes over one filled level for every 20 anions, which in oxides usually puts it 0.2 to 0.7 eV under the highest, and with nitrogen can put it further. Its conduction edge passes over up to as many empty levels that are spread over fewer than ten atoms.", "run_times": ["r²SCAN and HSE06 on the channel's crystal (4 atoms): 11 s on 16 vCPUs (Intel Xeon).", "melt, quench and vibrations of the glass with PET-MAD, 6 runs (122 atoms): 2,888 to 3,012 s each on 4 vCPUs (AMD EPYC).", "r²SCAN relaxation of the glass in the DFT code, 6 runs (122 atoms): 126 to 508 s each on 16 vCPUs (AMD EPYC).", "levels of the glass in the DFT code, once with HSE06 and twice with dielectric-dependent PBE0, 6 runs (122 atoms): 383 to 909 s each on 16 vCPUs (AMD EPYC, Intel Xeon).", "melt and quench of the insulator on the channel with PET-MAD, 10 runs (306 atoms): 651 to 2,883 s each on 16 vCPUs (AMD EPYC, Intel Xeon).", "r²SCAN relaxation of the stack in the DFT code, 10 runs (396 atoms): 434 to 730 s each on 16 vCPUs (AMD EPYC, Intel Xeon)."]}